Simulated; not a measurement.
{"formula": "Sr5Ga2Al3Sn", "space_group": "P-6m2", "property": "orbital make-up of the electronic states", "method": {"name": "r²SCAN, with Löwdin's projections of the states", "program": "our DFT code", "known_error": "In our tests on 61 crystals, our DFT code and VASP agreed within 0.05 eV on a centre and 1 point on a share nine times in ten, but another choice of orbitals often changes a share by 10 to 60% of itself, and typically moves a centre by 0.1 eV, or by 0.3 for an early metal's d and 0.7 for a metal's p."}, "notes": ["Our DFT code projects the states on free atoms' orbitals, made orthogonal by Löwdin's method, and our own script averages over energy, so counts and shares are approximate.", "A shell's centre is the mean energy of the middle 80% of its filled states, over all its element's atoms, and its marks are the means around their 10% and 90% points. Its count includes its share of the bonds, so a formally empty shell has one too.", "Energies are from the Fermi level, and states are counted down to −17 eV. A shell may have gaps between its marks, so its centre is a mean and needn't be a level. Weight in a distant band can pull a mark far out, and the centre too.", "Densities of states are of both spins, and are converged to about 5%, except beside narrow peaks and in dips. Those at the Fermi level are averaged over about 0.1 eV, so beside a steep edge they take in its tail.", "The rest of the states lies in shells that aren't named, such as most elements' outer s, or in no orbital, as between the atoms. Most metals' empty p shells aren't projected on, so their neighbours' counts and shares take in part of that weight.", "The empty d shell of Sr is projected on for the shares, and not for the counts.", "The d shell of Sr is wide enough to take in part of the neighbours' states, so its weight at the Fermi level can be too high.", "These states are calculated without spin–orbit coupling, which would split Sn 5p."], "structure": {"cell": {"a": 5.759, "c": 10.737}, "sites": [["Sr", "1a", 0, 0, 0], ["Sr", "2h", "1/3", "2/3", 0.325], ["Sr", "2i", "2/3", "1/3", 0.1948], ["Ga", "2g", 0, 0, 0.3073], ["Al", "3k", 0.8289, 0.1711, 0.5], ["Sn", "1c", "1/3", "2/3", 0]], "relaxed_in": "r²SCAN", "starting_structure": "a calculated one from the Open Quantum Materials Database"}, "values": {"filled_shells": {"Ga 4s": {"electrons_per_atom": 1.4, "centre_eV": -5.72, "lower_mark_eV": -8.5, "upper_mark_eV": -2.4}, "Ga 4p": {"electrons_per_atom": 2.9, "centre_eV": -1.85, "lower_mark_eV": -4.5, "upper_mark_eV": -0.4}, "Al 3p": {"electrons_per_atom": 2.5, "centre_eV": -2.78, "lower_mark_eV": -6.9, "upper_mark_eV": -0.6}, "Sn 5s": {"electrons_per_atom": 1.7, "centre_eV": -6.68, "lower_mark_eV": -7.0, "upper_mark_eV": -5.6}, "Sn 5p": {"electrons_per_atom": 4.2, "centre_eV": -1.22, "lower_mark_eV": -2.1, "upper_mark_eV": -0.5}}, "states_at_the_fermi_level_per_eV_per_atom": 0.37, "mean_states_per_eV_per_atom_in_ranges_from_the_fermi_level": {"−1.5 to 0 eV": 0.63, "−0.3 to 0 eV": 0.38, "0 to 0.3 eV": 0.28, "0 to 1.5 eV": 0.4}, "shares_at_the_fermi_level_percent": {"Sr 4d": 38, "Ga 4p": 23, "Al 3p": 21, "Sn 5p": 9, "Ga 4s": 1, "the rest": 8}, "states_at_the_fermi_level_per_eV_per_atom_of_its_element": {"Sr 4d": 0.31, "Ga 4s": 0.028, "Ga 4p": 0.46, "Al 3p": 0.28, "Sn 5s": 0.008, "Sn 5p": 0.38}}, "ground_state": {"method": "r²SCAN", "program": "our DFT code", "energy_above_hull_meV_per_atom": 0, "magnetic_order": "none"}, "notes_on_the_results": {"notes": ["Within 1.5 eV of the Fermi level the density of states, per eV and atom and averaged over about 0.1 eV, is highest (0.85) at −1.30 eV. It stays above half of that from −2.03 to −0.28 eV, which reaches beyond those 1.5 eV. Within 1.5 eV of the Fermi level it is lowest (0.076) at +0.45 eV."]}, "run_times": {"this_property": ["Our DFT code, r²SCAN single point with density of states, 2 runs (11 atoms, 196 k-points, 1,014-point k-mesh for the density of states): 26 to 31 s each on 16 vCPUs (AMD EPYC).", "Of these, the runs added for the analysis of the shells (methods run: r²SCAN) used 8.3 vCPU-minutes.", "Of these, the runs added for the analysis of the Fermi level (methods run: r²SCAN) used 6.9 vCPU-minutes.", "A calculation may also rest on runs that weren't added for it."]}}